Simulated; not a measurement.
{"formula": "Ca2PtGa6", "space_group": "P-3m1", "property": "plasma frequency and Fermi velocity", "method": {"name": "r²SCAN", "program": "The DFT code and BoltzTraP2 26.3.1", "known_error": "In our tests on 28 metals, its plasma frequencies missed the measured ones by 13% in the median and were mostly too high, most of all in the magnets Fe and FeSn, at 1.7 and 2.6 times the measured."}, "notes": ["BoltzTraP2 interpolated the bands from 394 irreducible k-points. The sums over the Fermi surface are at 300 K, without spin–orbit coupling. The plasma frequency is Drude's, unscreened. All electrons are taken to have one mean free path λ, which isn't calculated. Correlations that make electrons heavier are left out."], "values": {"plasma_frequency_eV": 4.81, "rms_fermi_velocity_1e5_m_per_s": 6.56, "resistivity_times_mean_free_path_1e-16_ohm_m2": 15.2, "lowest_plasma_frequency_eV": 4.72, "highest_plasma_frequency_eV": 4.86, "resistivity_times_mean_free_path_along_best_axis_1e-16_ohm_m2": 14.8, "resistivity_times_mean_free_path_along_worst_axis_1e-16_ohm_m2": 16.2}, "structure": {"cell": {"a": 5.722, "c": 5.989}, "sites": [["Ca", "2d", "1/3", "2/3", 0.128], ["Pt", "1a", 0, 0, 0], ["Ga", "6i", 0.1722, 0.8278, 0.6684]], "relaxed_in": "r²SCAN", "starting_structure": "a calculated one from the Alexandria database"}, "ground_state": {"method": "r²SCAN", "program": "dft", "energy_above_hull_meV_per_atom": 63, "magnetic_order": "none"}, "notes_on_the_results": {"notes": ["The plasma frequency is 4.86 eV in the ab plane and 4.72 along c, with a root mean square of 4.81. On their own k-mesh, these sums have 0.39 states per eV and atom at the Fermi level.", "The resistivity times λ is 14.8 × 10⁻¹⁶ Ω m² in the ab plane and 16.2 along c, with a harmonic mean of 15.2."]}, "run_times": {"this_property": ["r²SCAN single point with band energies (9 atoms, 336 k-points, bands at 62 k-points): 14 s on 4 vCPUs (AMD EPYC).", "r²SCAN single point with band energies, 4 runs (9 atoms, 336 k-points): from 9 s (bands at 165 k-points) to 19 s (bands at 320 k-points) on 16 vCPUs (AMD EPYC), summing to 53 s.", "BoltzTraP2, band interpolation and Boltzmann transport, 3 runs (9 atoms, 5 bands): from 8 s (62 irreducible k-points) to 13 s (394 irreducible k-points) on 4 vCPUs (AMD EPYC), summing to 30 s.", "Together these used 17 vCPU-minutes."]}}